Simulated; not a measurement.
{"formula": "TlErTe2", "space_group": "R-3m", "property": "Bader charges", "method": {"name": "r²SCAN+rVV10, with Bader's analysis of the density", "program": "our DFT code", "known_error": "In our tests on ten compounds of lanthanides with 4f in the core, our DFT code's charge on the lanthanide was 0.03 to 0.08 e higher than VASP's, and no other element's differed by more."}, "notes": ["A Bader charge is not an oxidation state: in a salt it's usually smaller, and in an alloy it also counts how the atoms share the space.", "Our own script averages the atoms' charges, and gives any maximum of the density on a bond between two like atoms of a non-metal or metalloid to those atoms.", "The values leave out spin–orbit coupling.", "The remaining notes are on the crystal's structure and ground state.", "Er is calculated as trivalent, with its 4f electrons held in the core, so their moment and levels are left out. Its PAW file is pslibrary's, regenerated with an added f projector that was set by agreement with VASP.", "Without spin–orbit coupling, a narrow gap in r²SCAN+rVV10 of a compound of Sb, Te, Hg or Tl can be too wide as well as too narrow.", "With spin–orbit coupling a gap in r²SCAN+rVV10 is usually too narrow, so it needn't be nearer the real one than the gap without.", "The ground state's values with spin–orbit coupling are our DFT code's without it, plus the changes that VASP finds in r²SCAN, since our DFT code can't add it with our PAW files that hold 4f electrons in the core."], "caution": "The crystal's structure or ground state is in some doubt; see the notes after the results.", "values": {"mean_charges_e": {"Tl": 0.5, "Er": 1.78, "Te": -1.14}, "mean_basin_volumes_Å3": {"Tl": 31.7, "Er": 17.1, "Te": 42.5}}, "structure": {"cell": {"a": 4.369, "c": 24.278}, "sites": [["Tl", "3a", 0, 0, 0], ["Er", "3b", 0, 0, 0.5], ["Te", "6c", 0, 0, 0.2377]], "relaxed_in": "r²SCAN+rVV10", "starting_structure": "a calculated one from the Materials Project"}, "ground_state": {"method": "r²SCAN+rVV10", "program": "our DFT code", "energy_above_hull_meV_per_atom": 0, "magnetic_order_without_4f_moments": "none"}, "notes_on_the_results": {"notes": ["The remaining notes are on the crystal's structure and ground state.", "The ground state's band edges weren't searched for again with spin–orbit coupling, so its gap with that may be too wide."]}, "run_times": {"this_property": ["Our DFT code, r²SCAN+rVV10 single point with Bader charges (4 atoms, 338 k-points): 10 s on 4 vCPUs (AMD EPYC)."]}}